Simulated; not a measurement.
{"formula": "Rb2TlFeO4", "space_group": "I-4", "property": "relaxed structure and formation energy", "method": {"name": "r²SCAN+U (U = 2.5 eV on Fe)", "program": "dft", "known_error": "On oxides and halides with a U in our tests, it missed measured formation enthalpies by 0.03 eV per atom and volumes by 1% on average. Its competing phases and elements may have used any of our builds. Put on one zero, their energies agreed within 0.13 meV per atom in nine of ten, but about one magnetic run in fifty ended in another state."}, "notes": ["A learned potential took the relaxation's first steps, and DFT finished it. No distortion of lower symmetry was looked for, except any that an order of spins or orbitals brings, so the crystal may be unstable against one.", "The values with spin–orbit coupling rest on a further run, with no atom moved and the spins started along c. All the others leave it out.", "The hull is built from a list of measured and predicted phases of these elements, in the same method. Most of those were relaxed by a learned potential and then loosely by DFT, which in a few left the potential's cell as it was.", "The energies of the metals with a U, and of O₂, F₂ and Cl₂, each have a shift that is fitted to measured formation enthalpies.", "A label such as Rb1 counts that element's sites, in the structure's order.", "The formation energy is relative to bcc Rb, hcp Tl, Fe's fitted energy and O₂'s fitted energy.", "Our list of phases has no other structure of this formula, so none was compared.", "Its gap is called direct or indirect in the zone of the magnetic cell, which is twice as large as the crystal's primitive cell and folds its bands.", "In our tests on oxides, the gap in r²SCAN with a U missed measured ones by 0.5 eV on average, and was about as often too wide as too narrow.", "r²SCAN+U can choose the wrong magnetic order, or give one to a crystal that really has none."], "structure": {"cell": {"a": 6.137, "c": 7.887}, "sites": [["Rb", "2a", 0, 0, 0], ["Rb", "2c", 0, 0.5, 0.25], ["Tl", "2b", 0, 0, 0.5], ["Fe", "2d", 0, 0.5, 0.75], ["O", "8g", 0.1401, 0.275, 0.6295]], "relaxed_in": "r²SCAN+U (U = 2.5 eV on Fe)", "before_relaxation": {"source": "a calculated one from the Alexandria database", "space_group": "I-4", "cell": {"a": 6.165, "c": 8.231}, "sites": [["Rb", "2a", 0, 0, 0], ["Rb", "2c", 0, 0.5, 0.25], ["Tl", "2b", 0, 0, 0.5], ["Fe", "2d", 0, 0.5, 0.75], ["O", "8g", 0.1407, 0.2731, 0.6321]]}}, "values": {"formation_energy_eV_per_atom": -1.435, "energy_above_hull_meV_per_atom": 54, "band_gap_eV": 1.68, "gap_is_direct": false, "least_direct_gap_eV": 1.74, "density_g_per_cm3": 5.54, "volume_Å3_per_atom": 18.56, "magnetic_order": "antiferromagnetic", "kind_of_order_is_decided_in_this_method": true, "net_moment_μB_per_formula_unit": 0.0, "formation_energy_with_spin_orbit_eV_per_atom": -1.428, "band_gap_with_spin_orbit_eV": 1.68, "dimensions_of_bonding": 3, "is_polar": false, "nearest_neighbours_Å": {"Fe–O": 1.88, "Tl–O": 2.15, "Rb–O": 2.8}, "neighbours": {"Rb1": "8 O (4 at 2.80 and 4 at 3.48 Å)", "Rb2": "8 O (4 at 2.94 and 4 at 3.41 Å)", "Tl": "4 O at 2.15 Å [TlO₄ tetrahedron, angles 103 to 123°]", "Fe": "4 O at 1.88 Å [FeO₄ tetrahedron, angles 105 to 119°]", "O": "1 Fe at 1.88 Å, 1 Tl at 2.15 Å (Fe–O–Tl 129°) and 4 Rb (2 at 2.80 to 2.94 and 2 at 3.41 to 3.48 Å)"}, "shortest_distances_of_other_pairs_Å": {"Rb–Rb": 3.65, "Rb–Tl": 3.65, "Rb–Fe": 3.65, "Tl–Fe": 3.65}, "lowest_mixture_of_other_formulas": [{"formula": "RbFeO2", "space_group": "Pbca", "share_of_atoms": 0.5, "formation_energy_eV_per_atom": -1.784, "structure_is_from": "the Materials Project"}, {"formula": "RbTlO2", "space_group": "R-3m", "share_of_atoms": 0.5, "formation_energy_eV_per_atom": -1.194, "structure_is_from": "the Materials Project"}], "energy_above_that_mixture_meV_per_atom": 54}, "notes_on_the_results": {"notes": ["Through its 4 O, Tl shares corners with 4 Fe. Through its 4 O, Fe shares corners with 4 Tl. That count leaves out Rb.", "The relaxed crystal is itself among the listed phases, one from Alexandria.", "Occupations of the d shells' natural orbitals, out of 1 for each spin, with U = 2.5 eV on Fe: Fe, majority 1.00, 0.99 × 3, 0.98 and minority 0.24, 0.20 × 2, 0.14, 0.12."]}, "run_times": {"relaxation_and_ground_state": ["The learned potential PET-OMat, first guess at the structure, which DFT may not use (8 atoms): 9 s on 4 vCPUs (Intel Xeon).", "r²SCAN+U single point, 8 runs (spin-polarised): from 8 s (8 atoms, 4×4×4 k-mesh, light settings) to 16 s (16 atoms, 32 k-points, light settings) on 4 vCPUs, summing to 1.7 min.", "r²SCAN+U single point (16 atoms, 144 k-points, spin-polarised): 15 s on 16 vCPUs (Intel Xeon 6975P-C).", "r²SCAN+U relaxation, 4 runs: from 13 s (8 atoms, 256 k-points, 2 steps) to 37 s (16 atoms, 36 k-points, spin-polarised, 4 steps) on 4 vCPUs (Intel Xeon), summing to 86 s.", "r²SCAN+U single point (8 atoms, 4×4×4 k-mesh, light settings): 7 s on 4 vCPUs (Intel Xeon 6975P-C).", "r²SCAN+U single point with band energies (16 atoms, 144 k-points, bands at 54 k-points, spin-polarised): 24 s on 16 vCPUs (AMD EPYC).", "r²SCAN+U single point with band energies, 2 runs (16 atoms, spin-polarised): 33 s (36 k-points, bands at 10 k-points) and 57 s (144 k-points, bands at 18 k-points) on 4 vCPUs (Intel Xeon).", "r²SCAN+U+SOC single point with band energies (16 atoms, 36 k-points, bands at 10 k-points): 24 s on 4 vCPUs (AMD EPYC 9R45).", "Together these used 31 vCPU-minutes."]}}